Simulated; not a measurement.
{"formula": "Sr3SeO6", "space_group": "R-3", "property": "effective masses", "method": {"name": "r²SCAN without spin–orbit coupling or phonons, as the bare bands' conductivity masses, averaged over each edge's carriers at 300 K", "program": "The DFT code and BoltzTraP2 26.3.1", "known_error": "We have no test on bands as narrow as its holes', whose masses depend strongly on the functional, and whose real carriers often hop as small polarons, while in our tests the electrons' masses of 12 semiconductors were 8% off HSE06's."}, "notes": ["A carrier's mass is the harmonic mean over directions.", "The distance to the next band is the least at one k-point, among the states within 0.1 eV of the edge.", "Coordinates of k are in the reciprocal axes of the conventional cell.", "The remaining notes are on the crystal's structure and ground state.", "The crystal lies 30 meV per atom above another structure of this formula, one built by analogy with a form of Sr₃WO₆, in space group Cc.", "The gap in r²SCAN is typically 20 to 30% too narrow, by our tests."], "structure": {"cell": {"a": 5.89, "c": 13.82}, "sites": [["Sr", "3a", 0, 0, 0], ["Sr", "6c", 0, 0, 0.2571], ["Se", "3b", 0, 0, 0.5], ["O", "18f", 0.0551, 0.4578, 0.2422]], "relaxed_in": "r²SCAN", "starting_structure": "a calculated one, made by putting other elements into a structure from the Materials Project or the Crystallography Open Database and relaxing it with the learned potential PET-OMat"}, "values": {"electron_mass_mₑ": 0.64, "electron_masses_by_direction_mₑ": {"in the ab plane": 0.64, "along c": 0.63}, "electron_density_of_states_mass_mₑ": 0.65, "effective_density_of_conduction_states_at_300_K_per_cm3": 1.3e+19, "conduction_bottom_at": "Γ", "distance_to_the_next_conduction_band_eV": 2.25, "hole_mass_mₑ": 4.2, "hole_masses_by_direction_mₑ": {"in the ab plane": 4.4, "along c": 3.8}, "hole_density_of_states_mass_mₑ": 11, "effective_density_of_valence_states_at_300_K_per_cm3": 8.6e+20, "valence_top_at": "zone-boundary point k = (0.5, 0, 0.5)", "distance_to_the_next_valence_band_eV": 0.08}, "ground_state": {"method": "r²SCAN", "program": "dft", "energy_above_hull_meV_per_atom": 30, "magnetic_order": "none"}, "run_times": {"this_property": ["r²SCAN single point with band energies (10 atoms, 4×4×4 k-mesh, bands at 60 k-points): 9 s on 4 vCPUs (AMD EPYC).", "r²SCAN single point with band energies, 4 runs (10 atoms, 4×4×4 k-mesh): from 7 s (bands at 264 k-points) to 9 s (bands at 320 k-points) on 16 vCPUs (AMD EPYC), summing to 32 s.", "BoltzTraP2, band interpolation and Boltzmann transport (10 atoms, 4 bands, 571 irreducible k-points): 7 s on 4 vCPUs (AMD EPYC).", "Together these used 9.6 vCPU-minutes."]}}